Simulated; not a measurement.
{"formula": "LaNiRhGe2", "space_group": "P4/nmm", "property": "electric field gradients and quadrupole couplings", "method": {"name": "r²SCAN", "program": "our DFT code", "known_error": "In our tests on 74 crystals, 83 quadrupole couplings of various elements lay typically 10% from the measured ones, and within 25% four times in five, though small ones can be far off."}, "notes": ["The gradients are for atoms at rest. Vzz is the tensor's principal value of largest size. A coupling is the size of eQVzz/h, for the isotope's tabulated quadrupole moment Q (Stone, IAEA, INDC(NDS)-0833, 2021). A site's number counts its element's sites in the structure's order.", "The gradient at Ni is less sure than the known error says. In our repeats of gradients over 0.3 × 10²¹ V/m² that passed our other checks, our DFT code's and VASP's sizes differed by over a quarter at 17 of 48 sites of Ni and 12 of 44 of Ir, against 4% of all others."], "caution": "Some of these results are doubtful; see the notes after them.", "values": {"sites": {"La": {"Vzz_1e21_V_per_m2": 0.19, "asymmetry": 0.0, "Vzz_axis": "along c", "isotope": "139La", "quadrupole_coupling_size_MHz": 0.955, "highest_NQR_line_MHz": 0.205}, "Ni": {"Vzz_1e21_V_per_m2": -1.62, "asymmetry": 0.0, "isotope": "61Ni", "quadrupole_coupling_size_MHz": 6.34, "highest_NQR_line_MHz": 3.17}, "Rh": {"Vzz_1e21_V_per_m2": 0.5, "asymmetry": 0.0}, "Ge1": {"Vzz_1e21_V_per_m2": -11.0, "asymmetry": 0.0, "isotope": "73Ge", "quadrupole_coupling_size_MHz": 51.9, "highest_NQR_line_MHz": 8.65}, "Ge2": {"Vzz_1e21_V_per_m2": -2.93, "asymmetry": 0.0, "isotope": "73Ge", "quadrupole_coupling_size_MHz": 13.9, "highest_NQR_line_MHz": 2.31}}}, "structure": {"origin_choice": 2, "cell": {"a": 4.211, "c": 9.961}, "sites": [["La", "2c", 0.25, 0.25, 0.2605], ["Ni", "2c", 0.25, 0.25, 0.6209], ["Rh", "2a", 0.75, 0.25, 0], ["Ge", "2b", 0.75, 0.25, 0.5], ["Ge", "2c", 0.25, 0.25, 0.866]], "relaxed_in": "r²SCAN", "starting_structure": "a guess, made by putting other elements into another crystal's structure, and relaxing or resizing it with learned potentials"}, "ground_state": {"method": "r²SCAN", "program": "our DFT code", "energy_above_hull_meV_per_atom": 0, "magnetic_order": "none"}, "notes_on_the_results": {"notes": ["At La, a coarser mesh of k-points changes the gradient by 13%.", "At Ni, Rh, Ge1 and Ge2, a coarser mesh of k-points may change the gradient by up to a quarter, or by 0.04 × 10²¹ V/m² where it is small."]}, "run_times": {"this_property": ["Our DFT code, r²SCAN single point with electric field gradients (10 atoms, 2,250 k-points): 27 s on 16 vCPUs (AMD EPYC).", "Our DFT code, r²SCAN single point with electric field gradients (10 atoms, 1,024 k-points): 43 s on 4 vCPUs (AMD EPYC).", "Together these used 10 vCPU-minutes."]}}